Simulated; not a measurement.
{"formula": "Pd8Zn2Se", "space_group": "Immm", "property": "relaxed structure and formation energy", "method": {"name": "r²SCAN", "program": "dft", "known_error": "On alloys and other crystals with few anions or none in our tests, it missed measured formation enthalpies by 0.05 eV per atom and volumes by 1.5% on average. Its competing phases and elements may have used any of our builds. Put on one zero, their energies agreed within 0.13 meV per atom in nine of ten, but about one magnetic run in fifty ended in another state."}, "notes": ["A learned potential took the relaxation's first steps, and DFT finished it. No distortion of lower symmetry was looked for, except any that an order of spins or orbitals brings, so the crystal may be unstable against one.", "The hull is built from a list of measured and predicted phases of these elements, in the same method. Most of those were relaxed by a learned potential and then loosely by DFT, which in a few left the potential's cell as it was.", "In our tests the cohesive energies of 22 transition metals missed by 0.4 eV per atom on average, and a compound carries its elements' errors in proportion.", "The states at the Fermi level are averaged over about 0.1 eV.", "A label such as Pd1 counts that element's sites, in the structure's order."], "caution": "Some of these results are doubtful; see the notes after them.", "values": {"formation_energy_eV_per_atom": -0.295, "energy_above_hull_meV_per_atom": 55, "cohesive_energy_eV_per_atom": 3.77, "band_gap_eV": 0.0, "states_at_fermi_level_per_eV_per_atom": 0.36, "unenhanced_sommerfeld_coefficient_mJ_per_K2_per_mol_of_atoms": 0.85, "density_g_per_cm3": 10.49, "volume_Å3_per_atom": 15.27, "magnetic_order": "none", "dimensions_of_bonding": 3, "is_polar": false, "nearest_neighbours_Å": {"Pd–Se": 2.42, "Pd–Zn": 2.66, "Pd–Pd": 2.68}, "neighbours": {"Pd1": "2 Se at 2.66 Å, 8 Pd at 2.72 to 2.94 Å and 2 Zn at 2.80 Å", "Pd2": "8 Pd (2 at 2.68, 4 at 2.72 and 2 at 2.86 Å) and 4 Zn (2 at 2.83 and 2 at 2.85 Å) [anticuboctahedron]", "Pd3": "1 Se at 2.42 Å, 3 Zn (2 at 2.66 and 1 at 2.74 Å) and 7 Pd at 2.68 to 2.95 Å", "Zn": "12 Pd at 2.66 to 2.85 Å [anticuboctahedron]", "Se": "8 Pd (4 at 2.42 and 4 at 2.66 Å) [SePd₈ cube]"}, "lowest_mixture_of_other_formulas": [{"formula": "Pd5ZnSe", "space_group": "P4/mmm", "share_of_atoms": 0.636, "formation_energy_eV_per_atom": -0.343, "structure_is_from": "the Materials Project"}, {"formula": "Pd2Zn", "space_group": "Pnma", "share_of_atoms": 0.227, "formation_energy_eV_per_atom": -0.48, "structure_is_from": "the Materials Project"}, {"formula": "Pd8Zn", "space_group": "I4/mmm", "share_of_atoms": 0.136, "formation_energy_eV_per_atom": -0.166, "structure_is_from": "OQMD"}], "energy_above_that_mixture_meV_per_atom": 55}, "structure": {"cell": {"a": 4.444, "b": 5.654, "c": 13.371}, "sites": [["Pd", "4g", 0, 0.2594, 0], ["Pd", "4i", 0, 0, 0.1835], ["Pd", "8l", 0, 0.2395, 0.356], ["Zn", "4j", 0.5, 0, 0.3165], ["Se", "2b", 0, 0.5, 0.5]], "relaxed_in": "r²SCAN", "before_relaxation": {"source": "a calculated one from the Alexandria database", "space_group": "Immm", "cell": {"a": 4.492, "b": 5.704, "c": 13.506}, "sites": [["Pd", "4g", 0, 0.2584, 0], ["Pd", "4i", 0, 0, 0.183], ["Pd", "8l", 0, 0.2399, 0.3562], ["Zn", "4j", 0.5, 0, 0.3166], ["Se", "2b", 0, 0.5, 0.5]]}}, "notes_on_the_results": {"notes": ["The formation energy is relative to fcc Pd (ferromagnetic in r²SCAN, unlike the real metal; the moments lower that metal by about 10 meV per Pd atom), hcp Zn and trigonal Se.", "Another structure of this formula, one from OQMD in space group P4/mmm, lies 30 meV per atom below the crystal. That structure has a formation energy of −0.325 eV per atom and 15.3 Å³ per atom, and is listed with 11 atoms in its primitive cell. On its own mesh of k-points, that structure's gap is zero in r²SCAN.", "No lower state came from starting with parallel spins."]}, "run_times": {"relaxation_and_ground_state": ["The learned potential PET-MAD, first guess at the structure, which DFT may not use (11 atoms): 10 s on 4 vCPUs (AMD EPYC).", "r²SCAN single point, 5 runs (11 atoms): from 14 s (64 k-points, spin-polarised) to 61 s (200 k-points, spin-polarised, light settings) on 4 vCPUs (Intel Xeon), summing to 2.6 min.", "r²SCAN relaxation, 2 runs (11 atoms): 5 s (240 k-points, 4 steps) and 9 s (540 k-points, 5 steps) on 16 vCPUs (AMD EPYC).", "r²SCAN single point with band energies (11 atoms, 243 k-points, bands at 233 k-points): 19 s on 16 vCPUs (Intel Xeon).", "Together these used 20 vCPU-minutes."]}}